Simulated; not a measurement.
{"formula": "Sr3Pt4Si2", "space_group": "C2/m", "property": "optical response and colour of a metal", "method": {"name": "r²SCAN", "program": "dft", "known_error": "In our tests on 21 metals, its reflectance near 633 nm missed the measured one by 4 percentage points in the median, but by 19 to 28 in copper, TiN and AuAl₂, and in an earlier test by 38 in VN."}, "notes": ["The spectrum is that of independent particles, without local fields or spin–orbit coupling. The free electrons' damping isn't calculated, but taken as 0.1 eV. The transitions between bands are smeared by 0.1 eV, and their lifetimes, which would smooth peaks and dips, are left out.", "A reflectance is a flat surface's at normal incidence, and the colour is that of its mirror reflection in daylight. They and ε are means over polarisations. The film is free-standing and has that mean ε, and the sunlight is AM1.5G. The sphere is far smaller than the wavelength, and a value for a range is a mean over photon energy.", "The lowest plasmon is taken as the first energy at which ε₁ rises through zero with an ε₂ under 2, or under 5 if that zero is sharp. The strongest peak of energy loss can lie far higher. Over 8 eV ε₁ often grazes zero, so the plasmon can be many eV wide, and another zero could have counted. Its energy hasn't been tested against measurement."], "structure": {"cell": {"a": 11.59, "b": 4.211, "c": 9.014, "beta": 112.09}, "sites": [["Sr", "2a", 0, 0, 0], ["Sr", "4i", 0.3911, 0, 0.3073], ["Pt", "4i", 0.1639, 0, 0.4233], ["Pt", "4i", 0.2782, 0, 0.924], ["Si", "4i", 0.3291, 0, 0.6949]], "relaxed_in": "r²SCAN", "starting_structure": "a calculated one from the Alexandria database"}, "values": {"unscreened_plasma_energy_of_free_electrons_eV": 3.21, "least_unscreened_plasma_energy_over_polarisations_eV": 1.19, "polarisation_of_plasmon_and_onset": "in the direction in which the crystal conducts best", "lowest_plasmon_eV": 13.32, "interband_onset_eV": null, "reflectance_percent": {"450 nm": 44, "550 nm": 48, "633 nm": 46, "650 nm": 47}, "permittivity_at_633_nm": {"ε1": -0.17, "ε2": 11}, "interband_ε2": {"0.5 eV": 69, "0.75 eV": 44, "1 eV": 26, "1.25 eV": 17, "1.5 eV": 13, "2 eV": 11, "3 eV": 8.9, "5 eV": 5.7}, "plasmonic_quality_−ε1/ε2_at_633_nm": 0.02, "colour_CIELAB": {"L*": 74, "a*": -1, "b*": 3, "C*": 4}, "sunlight_absorbed_by_an_opaque_piece_percent": 47, "daylight_through_a_10_nm_film_percent": 40, "width_of_hyperbolic_range_eV": 0.34, "absorption_of_a_small_sphere_in_water_um2_per_um3": {"400 to 700 nm": 20, "700 to 1350 nm": 6.1}, "mean_interband_ε2_from_800_to_2500_nm": 31}, "ground_state": {"method": "r²SCAN", "program": "dft", "energy_above_hull_meV_per_atom": 47, "magnetic_order": "none"}, "notes_on_the_results": {"notes": ["The free electrons' plasma energy is 3.21 eV (4.5 along b, 3.0 along c and 1.2 perpendicular to the bc plane). The plasmon is given for light polarised in the direction in which the crystal conducts best. That polarisation's ε₁ first rises through zero at 6.44 eV, but with an ε₂ of 3.4 that is too damped to count as a plasmon. With such a loss a zero counts only if its width is under a fifth of its energy, and this one's width is more than that energy. The lowest zero that is sharp, or has little loss, is the plasmon at 13.32 eV.", "Up to 8 eV, the mean ε₂ of the transitions between bands has a local peak of 70 at 0.5 eV. For light polarised in the direction in which the crystal conducts best, the ε₂ of the transitions between bands is already over 1 at 0.3 eV, the lowest energy that is looked at, so no onset is given. A clear window, in which it stays under 1 just above the plasmon, is looked for only where the plasmon lies under 5 eV.", "At 633 nm, by axis, ε is −7.1 + 14i along c, −1.3 + 14i along b and 7.9 + 6.3i perpendicular to the bc plane. Depending on the polarisation, the reflectance runs from 29 to 60%, a contrast of 30 points by the unrounded values.", "The absorption of a small sphere of it in water has no strong, clear peak between 0.5 and 5 eV, but rises to 70 μm² per μm³ by 5 eV. The sphere's plasmon needs ε₁ near −3.5 and a small ε₂.", "From 1.06 eV to 1.40 eV the crystal is hyperbolic: ε₁ is negative for one polarisation and positive for another, and in both larger in size than ε₂. The loss matters least at 1.18 eV, where ε is −22 + 16i along b and 8.8 + 6.3i perpendicular to the bc plane. Its lower end is set by the positive ε₁, and just beyond it ε is 7.7 + 7.8i perpendicular to the bc plane. Its upper end is set by the negative ε₁, and just beyond it ε is −12 + 12i along b."]}, "run_times": {"this_property": ["r²SCAN single point with independent-particle optics (9 atoms, 288 k-points, 144-point k-mesh for the optics, 149 bands, k·p interpolation between the k-points): 96 s on 4 vCPUs (AMD EPYC)."]}}